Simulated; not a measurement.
{"formula": "C12H36Cl3CrO6S6", "space_group": "R-3", "property": "relaxed structure and formation energy", "method": {"name": "r²SCAN+rVV10", "program": "dft", "known_error": "On molecular and organic crystals with hydrogen in our tests, none with a Hubbard U, it put 14 formation energies 0.1 eV per atom below their measured enthalpies, and made volumes 5% too small, on average. Its competing phases and elements may have used any of our builds. Put on one zero, their energies agreed within 0.13 meV per atom in nine of ten, but about one magnetic run in fifty ended in another state."}, "notes": ["The hull is built from a list of measured and predicted phases of these elements, in the same method. Most of those were relaxed by a learned potential and then loosely by DFT, which in a few left the potential's cell as it was.", "In our tests the cohesive energies of 22 transition metals missed by 0.4 eV per atom on average, and a compound carries its elements' errors in proportion.", "The formation energy leaves out zero-point energy, which matters with so much hydrogen.", "The cohesive energy is relative to free atoms, and not to free molecules.", "An organic compound can lie far above the hull and still keep, since its bonds change only over high barriers.", "The groups are judged by their atoms' distances, and leave out bonds to metals.", "A label such as H1 counts that element's sites, in the structure's order.", "Without a U, the gap in r²SCAN+rVV10 of a compound with moments on an open d shell can be several times too narrow.", "r²SCAN+rVV10 can choose the wrong magnetic order, or give one to a crystal that really has none."], "caution": "Some of these results are doubtful; see the notes after them.", "values": {"formation_energy_eV_per_atom": -0.404, "energy_above_hull_meV_per_atom": 128, "cohesive_energy_eV_per_atom": 3.84, "band_gap_eV": 3.44, "gap_is_direct": true, "least_direct_gap_eV": 3.44, "density_g_per_cm3": 1.59, "volume_Å3_per_atom": 10.25, "magnetic_order": "ferromagnetic", "kind_of_order_is_decided_in_this_method": false, "net_moment_μB_per_formula_unit": 3.0, "covalent_groups_of_non_metals_per_formula_unit": {"C2H6OS": 6}, "dimensions_of_bonding": 0, "is_polar": false, "nearest_neighbours_Å": {"H–C": 1.09, "O–S": 1.55, "Cr–O": 1.98, "H–Cl": 2.5}, "neighbours": {"Cr": "6 O at 1.98 Å [CrO₆ octahedron]", "H1, H2, H3, H4, H5 and H6": "1 C at 1.09 to 1.10 Å", "C1 and C2": "3 H at 1.09 to 1.10 Å and 1 S at 1.78 Å", "O": "1 S at 1.55 Å and 1 Cr at 1.98 Å (S–O–Cr 120°)", "S": "1 O at 1.55 Å and 2 C at 1.78 Å", "Cl1": "6 H at 2.57 Å", "Cl2": "3 H at 2.50 Å"}, "lowest_mixture_of_other_formulas": [{"formula": "CH4", "space_group": "I-43m", "share_of_atoms": 0.469, "formation_energy_eV_per_atom": -0.258, "structure_is_from": "the Materials Project"}, {"formula": "CrCl3·6H2O", "space_group": "R-3c", "share_of_atoms": 0.344, "formation_energy_eV_per_atom": -1.196, "structure_is_from": "the Materials Project"}, {"formula": "C", "share_of_atoms": 0.094}, {"formula": "S", "share_of_atoms": 0.094}], "energy_above_that_mixture_meV_per_atom": 128}, "structure": {"cell": {"a": 10.494, "c": 20.639}, "sites": [["Cr", "3a", 0, 0, 0], ["H", "18f", 0.0175, 0.2544, 0.6809], ["H", "18f", 0.0147, 0.8047, 0.1871], ["H", "18f", 0.0429, 0.6275, 0.4833], ["H", "18f", 0.0488, 0.4368, 0.9588], ["H", "18f", 0.0345, 0.2602, 0.4925], ["H", "18f", 0.0448, 0.8539, 0.3909], ["C", "18f", 0.0153, 0.7474, 0.3693], ["C", "18f", 0.0235, 0.7247, 0.1561], ["O", "18f", 0.0416, 0.1725, 0.9463], ["S", "18f", 0.0543, 0.5801, 0.7456], ["Cl", "3b", 0, 0, 0.5], ["Cl", "6c", 0, 0, 0.2501]], "relaxed_in": "r²SCAN+rVV10", "before_relaxation": {"source": "a measured one from the Crystallography Open Database", "space_group": "R-3", "cell": {"a": 10.55, "c": 21.137}, "sites": [["Cr", "3a", 0, 0, 0], ["H", "18f", 0.0158, 0.2518, 0.6743], ["H", "18f", 0.0192, 0.801, 0.1812], ["H", "18f", 0.0224, 0.6166, 0.4814], ["H", "18f", 0.0243, 0.424, 0.9581], ["H", "18f", 0.0341, 0.2757, 0.4956], ["H", "18f", 0.0345, 0.8462, 0.3884], ["C", "18f", 0.008, 0.7503, 0.3707], ["C", "18f", 0.025, 0.7304, 0.153], ["O", "18f", 0.0354, 0.1696, 0.9479], ["S", "18f", 0.0544, 0.5753, 0.7447], ["Cl", "3b", 0, 0, 0.5], ["Cl", "6c", 0, 0, 0.2494]]}}, "measured": ["Measured at 120 K: a = 10.550 Å and c = 21.137 Å (Mikhaylichenko et al., Acta Crystallographica E, 2008; COD 2218662). The relaxed volume is 3.4% smaller. In the measured cell, the relaxed fractional coordinates put every atom but H within 0.10 Å of its measured place, and every H within 0.23 Å. A measured place of H is often rough, above all where it was found with X-rays, which hardly see H and put it too near the atom that it is bonded to."], "notes_on_the_results": {"notes": ["DFT reaches this structure both by itself and after a learned potential has taken the relaxation's first steps. No distortion of lower symmetry was looked for, except any that an order of spins or orbitals brings, so the crystal may be unstable against one.", "The strongest bonds, judged by their lengths, form separate CrH₃₆C₁₂O₆S₆ groups and single Cl atoms, and the shortest contact between those is H–H at 2.45 Å. That joins two of one kind of part, and not parts of different kinds. Between atoms other than H it is C–C at 3.14 Å.", "The formation energy is relative to antiferromagnetic bcc Cr, H₂ molecules, graphite, O₂ molecules, orthorhombic S₈ and Cl₂ molecules.", "No other structure of this formula was found to lie lower.", "The magnetic order is undecided, since the lowest states are too close to rank with confidence. The spins lie 9.2 Å or more apart and hardly couple, so they would be paramagnetic at all but the lowest temperatures.", "The band gap is direct, at Γ. Both edges of the gap belong to the majority spin. The valence bands are as high at a point near k = (0.25, 0, 0.1), to within 0.01 eV. The conduction bands are as low at the zone-boundary point k = (0, 0.5, 1), to within 0.01 eV. Here k is in the reciprocal axes of the conventional cell."]}, "run_times": {"relaxation_and_ground_state": ["The learned potential PET-OMat, first guess at the structure, which DFT may not use (64 atoms): 23 s on 4 vCPUs (AMD EPYC).", "r²SCAN+rVV10 single point, 10 runs: from 4 s (64 atoms, 16 k-points, light settings) to 37 s (64 atoms, 4×4×4 k-mesh, spin-polarised) on 16 vCPUs, summing to 2.6 min.", "r²SCAN+rVV10 relaxation, 7 runs (spin-polarised): from 19 s (128 atoms, 32 k-points, 2 steps) to 43 s (64 atoms, 3×3×3 k-mesh, 11 steps) on 16 vCPUs, summing to 3.3 min.", "r²SCAN+rVV10 single point with band energies, 2 runs (64 atoms, 4×4×4 k-mesh, spin-polarised): 19 s (bands at 11 k-points) and 41 s (bands at 29 k-points) on 16 vCPUs.", "Together these used 1.9 vCPU-hours."]}}